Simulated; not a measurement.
{"formula": "SrGa2Se4", "space_group": "Cccm", "property": "relaxed structure and formation energy", "method": {"name": "r²SCAN+rVV10", "program": "dft", "known_error": "On compounds with a large volume per atom in our tests, it missed measured formation enthalpies by 0.06 eV per atom and volumes by 1.7% on average. Its competing phases and elements may have used one too. Put on one zero, their energies agreed within 0.13 meV per atom in nine of ten, but about one magnetic run in fifty ended in another state."}, "notes": ["A learned potential took the relaxation's first steps, and DFT finished it. No distortion of lower symmetry was looked for, except any that an order of spins or orbitals brings, so the crystal may be unstable against one.", "The hull is built from a list of measured and predicted phases of these elements, in the same method. Most of those were relaxed by a learned potential and then loosely by DFT, which in a few left the potential's cell as it was.", "A label such as Se1 counts that element's sites, in the structure's order.", "The gap in r²SCAN+rVV10 is typically 20 to 30% too narrow, by our tests."], "structure": {"cell": {"a": 6.26, "b": 10.871, "c": 10.921}, "sites": [["Sr", "4a", 0, 0, 0.25], ["Ga", "8l", 0.0013, 0.2605, 0], ["Se", "8k", 0.25, 0.25, 0.1693], ["Se", "8l", 0.2352, 0.9189, 0]], "relaxed_in": "r²SCAN+rVV10", "before_relaxation": {"source": "a calculated one from the Materials Project", "space_group": "Cccm", "cell": {"a": 6.29, "b": 10.973, "c": 11.028}, "sites": [["Sr", "4a", 0, 0, 0.25], ["Ga", "8l", 0.0011, 0.261, 0], ["Se", "8k", 0.25, 0.25, 0.1675], ["Se", "8l", 0.2334, 0.9172, 0]]}}, "values": {"formation_energy_eV_per_atom": -1.23, "energy_above_hull_meV_per_atom": 5, "cohesive_energy_eV_per_atom": 3.92, "band_gap_eV": 2.18, "gap_is_direct": false, "least_direct_gap_eV": 2.28, "density_g_per_cm3": 4.85, "volume_Å3_per_atom": 26.54, "magnetic_order": "none", "dimensions_of_bonding": 3, "is_polar": false, "nearest_neighbours_Å": {"Ga–Se": 2.4, "Sr–Se": 3.22}, "neighbours": {"Sr": "8 Se (4 at 3.22 and 4 at 3.26 Å)", "Ga": "4 Se (1 at 2.40, 2 at 2.42 and 1 at 2.45 Å) [GaSe₄ tetrahedron, angles 99 to 119°]", "Se1": "2 Ga at 2.42 Å (80° apart) and 2 Sr at 3.26 Å", "Se2": "2 Ga at 2.40 and 2.45 Å (81° apart) and 2 Sr at 3.22 Å"}, "shortest_distances_of_other_pairs_Å": {"Ga–Ga": 3.12, "Sr–Ga": 3.93}, "lowest_mixture_of_other_formulas": [{"formula": "Ga2Se3", "space_group": "Cc", "share_of_atoms": 0.714, "formation_energy_eV_per_atom": -0.694, "structure_is_from": "the Materials Project"}, {"formula": "SrSe", "space_group": "Fm-3m", "share_of_atoms": 0.286, "formation_energy_eV_per_atom": -2.388, "structure_is_from": "the Materials Project"}], "energy_above_that_mixture_meV_per_atom": -52}, "notes_on_the_results": {"notes": ["Through its 8 Se, Sr shares edges with 2 Sr and 4 Ga, and corners with 4 Sr and 8 Ga. Through its 4 Se, Ga shares edges with 2 Sr and 2 Ga, and corners with 4 Sr.", "The formation energy is relative to fcc Sr (ferromagnetic in r²SCAN+rVV10, unlike the real metal; the moments lower that metal by about 8 meV per Sr atom), α-Ga and trigonal Se.", "The crystal lies 5 meV per atom above another structure of this formula, one from OQMD in space group Fddd. That structure has a formation energy of −1.235 eV per atom and 26.6 Å³ per atom, and is listed with 56 atoms in its primitive cell. On its own mesh of k-points, that structure's gap is 2.4 eV in r²SCAN+rVV10.", "The relaxed crystal is itself among the listed phases, one from the Materials Project, and the Materials Project or the COD lists a sample in its space group.", "No moments survive from a start with parallel spins.", "The band gap is indirect, from the zone-boundary point k = (0, 0, 0.5) to the zone-boundary point k = (0, 1, 0). The least direct gap lies at the zone-boundary point k = (0, 1, 0). Here k is in the reciprocal axes of the conventional cell."]}, "run_times": {"relaxation_and_ground_state": ["r²SCAN+rVV10 single point, 2 runs (14 atoms): 20 s (32 k-points, spin-polarised) and 20 s (108 k-points) on 4 vCPUs (AMD EPYC).", "r²SCAN+rVV10 relaxation (14 atoms, 32 k-points, 5 steps): 7 s on 16 vCPUs (AMD EPYC).", "r²SCAN+rVV10 single point with band energies (14 atoms, 32 k-points, bands at 57 k-points): 12 s on 16 vCPUs (AMD EPYC).", "r²SCAN+rVV10 single point with band energies (14 atoms, 32 k-points, bands at 15 k-points): 18 s on 4 vCPUs (AMD EPYC).", "Together these used 8.9 vCPU-minutes."]}}